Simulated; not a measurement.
{"formula": "Ga3Al2P3S3", "space_group": "Pmm2", "property": "Bader charges", "method": {"name": "r²SCAN, with Bader's analysis of the density", "program": "our DFT code", "known_error": "In our tests on over 100 crystals, our DFT code's and VASP's mean charges of an element differed by 0.01 e in the median, and by about 0.3 e at most, in perchlorates, where our DFT code's match a calculation with all the electrons."}, "notes": ["Sites are numbered by element in the order of the structure's list, and are given only where an element's atoms differ by 0.05 e or more.", "A Bader charge is not an oxidation state: in a salt it's usually smaller, and in an alloy it also counts how the atoms share the space.", "Our own script averages the atoms' charges, and gives any maximum of the density on a bond between two like atoms of a non-metal or metalloid to those atoms.", "The remaining notes are on the crystal's structure and ground state.", "The gap in r²SCAN is typically 20 to 30% too narrow, by our tests."], "structure": {"cell": {"a": 3.784, "b": 11.364, "c": 5.423}, "sites": [["Ga", "1a", 0, 0, 0], ["Ga", "2h", 0.5, 0.1678, 0.492], ["Al", "2g", 0, 0.344, 0.9824], ["P", "1c", 0.5, 0, 0.7445], ["P", "2g", 0, 0.1737, 0.2393], ["S", "1b", 0, 0.5, 0.2175], ["S", "2h", 0.5, 0.3362, 0.7348]], "relaxed_in": "r²SCAN", "starting_structure": "a calculated one, made by putting other elements into a structure from the Materials Project or the Crystallography Open Database and relaxing it with the learned potential PET-OMat"}, "values": {"mean_charges_e": {"Ga": 0.98, "Al": 2.3, "P": -1.11, "S": -1.4}, "charges_of_unlike_sites_e": {"Ga1": 0.91, "Ga2": 1.01, "P1": -0.91, "P2": -1.2, "S1": -1.5, "S2": -1.35}, "mean_basin_volumes_Å3": {"Ga": 14.3, "Al": 5.6, "P": 26.9, "S": 32.8}}, "ground_state": {"method": "r²SCAN", "program": "our DFT code", "energy_above_hull_meV_per_atom": 37, "magnetic_order": "none"}, "run_times": {"this_property": ["Our DFT code, r²SCAN single point with Bader charges (11 atoms, 180 k-points): 27 s on 4 vCPUs (AMD EPYC)."]}}